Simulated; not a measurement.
{"formula": "Tl5ScS4", "space_group": "C2/m", "property": "orbital make-up of the electronic states", "method": {"name": "r²SCAN+rVV10, with Löwdin's projections of the states", "program": "our DFT code", "known_error": "In our tests on 61 crystals, our DFT code and VASP agreed within 0.05 eV on a centre and 1 point on a share nine times in ten, but another choice of orbitals often changes a share by 10 to 60% of itself, and typically moves a centre by 0.1 eV, or by 0.3 for an early metal's d and 0.7 for a metal's p."}, "notes": ["Our DFT code projects the states on free atoms' orbitals, made orthogonal by Löwdin's method, and our own script averages over energy, so counts and shares are approximate.", "A shell's centre is the mean energy of the middle 80% of its filled states, over all its element's atoms, and its marks are the means around their 10% and 90% points. Its count includes its share of the bonds, so a formally empty shell has one too.", "Energies are from the valence-band top, and states are counted down to −17 eV. A shell may have gaps between its marks, so its centre is a mean and needn't be a level. Weight in a distant band can pull a mark far out, and the centre too.", "The shares of the highest filled and the lowest empty state are means over any states that are degenerate with them. Those within 0.3 eV can differ, since a flatter band nearby can outweigh that state.", "The rest of the states lies in shells that aren't named, such as most elements' outer s, or in no orbital, as between the atoms. Most metals' empty p shells aren't projected on, so their neighbours' counts and shares take in part of that weight.", "The d shell of Sc is wide enough to take in part of the neighbours' states, so its weight in the filled states can be too high.", "These states are calculated without spin–orbit coupling, which would split Tl 6p.", "The remaining notes are on the crystal's structure and ground state.", "Without spin–orbit coupling, a narrow gap in r²SCAN+rVV10 of a compound of Sb, Te, Hg or Tl can be too wide as well as too narrow."], "structure": {"cell": {"a": 17.681, "b": 3.895, "c": 8.263, "beta": 108.1}, "sites": [["Tl", "2a", 0, 0, 0], ["Tl", "4i", 0.3125, 0, 0.1882], ["Tl", "4i", 0.3435, 0, 0.7064], ["Sc", "2c", 0, 0, 0.5], ["S", "4i", 0.1532, 0, 0.5378], ["S", "4i", 0.4791, 0, 0.2783]], "relaxed_in": "r²SCAN+rVV10", "starting_structure": "a calculated one from the Alexandria database"}, "values": {"filled_shells": {"Tl 6s": {"electrons_per_atom": 1.7, "centre_eV": -4.83, "lower_mark_eV": -7.0, "upper_mark_eV": -1.2}, "Tl 6p": {"electrons_per_atom": 1.1, "centre_eV": null, "lower_mark_eV": null, "upper_mark_eV": -1.3}, "Sc 3d": {"electrons_per_atom": 1.6, "centre_eV": null, "lower_mark_eV": null, "upper_mark_eV": -1.2}, "S 3p": {"electrons_per_atom": 4.7, "centre_eV": -2.43, "lower_mark_eV": -5.3, "upper_mark_eV": -1.0}}, "shares_within_0.3_eV_of_the_valence_band_top_percent": {"S 3p": 68, "Tl 6s": 22, "Tl 6p": 7, "Sc 3d": 1, "the rest": 2}, "shares_within_0.3_eV_of_the_conduction_band_bottom_percent": {"Tl 6p": 75, "S 3p": 7, "Tl 6s": 6, "Sc 3d": 2, "the rest": 10}, "shares_of_the_highest_filled_state_percent": {"S 3p": 73, "Tl 6s": 21, "Tl 6p": 4, "the rest": 2}, "shares_of_the_lowest_empty_state_percent": {"Tl 6p": 77, "S 3p": 6, "Tl 6s": 5, "Sc 3d": 3, "the rest": 9}}, "ground_state": {"method": "r²SCAN+rVV10", "program": "our DFT code", "energy_above_hull_meV_per_atom": 30, "magnetic_order": "none"}, "notes_on_the_results": {"notes": ["Part of Tl 6p lies far down, among the s bands, which pull its lower mark down to −12.5 eV, and can pull its centre too, which comes out at −4.37 eV, so neither is given as a value.", "Part of Sc 3d lies far down, among the s bands, which pull its lower mark down to −9.7 eV, and can pull its centre too, which comes out at −2.85 eV, so neither is given as a value."]}, "run_times": {"this_property": ["Our DFT code, r²SCAN+rVV10 single point with density of states (10 atoms, 256 k-points, 1,575-point k-mesh for the density of states): 69 s on 16 vCPUs (Intel Xeon)."]}}